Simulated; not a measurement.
{"formula": "CsPuCl4", "space_group": "P2_1/c", "property": "magnetic ordering temperature, exchange couplings and magnons", "method": {"name": "r²SCAN+U (U = 1 eV on Pu) fit to collinear orders' energies, with a classical Monte Carlo", "program": "The DFT code and UppASD 6.0.2", "known_error": "Our tests had too few crystals with such spins to give its error."}, "notes": ["These values belong to the calculated collinear order, which may well not be the real one, and another order would have others.", "The couplings are from the energies of collinear orders, with the relaxed crystal held. 13 runs were made, in cells of up to 24 atoms. The k-meshes have 12 to 24 points.", "The Curie–Weiss temperature is much rougher than an ordering temperature, and can have the wrong sign where couplings compete.", "With the same couplings, quantum spins S would have mean-field and Curie–Weiss temperatures (S + 1)/S times as large as these classical ones.", "With a U the couplings and magnons may still be too strong. Classical spins order too low, which can hide that in the temperature.", "The remaining notes are on the crystal's structure and ground state.", "With spin–orbit coupling a gap in r²SCAN+U is usually too narrow, so it needn't be nearer the real one than the gap without.", "r²SCAN+U can choose the wrong magnetic order, or give one to a crystal that really has none."], "caution": "Some of these results are doubtful; see the notes after them.", "values": {"curie_temperature_K": null}, "structure": {"cell": {"a": 8.342, "b": 7.549, "c": 6.68, "beta": 86.51}, "sites": [["Cs", "2a", 0, 0, 0], ["Pu", "2d", 0.5, 0, 0.5], ["Cl", "4e", 0.1958, 0.0984, 0.4731], ["Cl", "4e", 0.4047, 0.6704, 0.3537]], "relaxed_in": "r²SCAN+U (U = 1 eV on Pu)", "starting_structure": "a calculated one from the Alexandria database"}, "ground_state": {"method": "r²SCAN+U", "program": "dft", "energy_above_hull_meV_per_atom": 34, "magnetic_order": "ferromagnetic", "kind_of_order_is_decided_in_this_method": false}, "notes_on_the_results": {"notes": ["Because of the f moments of Pu, none of the figures below is given as a value.", "They are fitted to E = −Σ J e·e over pairs of unit vectors, so a positive J favours parallel spins. There are 4 couplings, out to 8.3 Å, which take in those of longer bonds. Of the couplings, 1 is too small to tell from none, and taken as none. The fit misses the energies by 0.02 meV per spin, where those energies span 2.9 meV per spin. The spins are Pu 5.0 μB, by the orders' net moments. Spin–orbit coupling is left out, and the functional describes the f moments of Pu badly, so what follows may be far from the truth.", "The chief couplings in meV, each with the first atom's number of such neighbours: Pu–Pu +0.71 (4 at 5.04 Å), +0.05 (2 at 6.68 Å), +0.02 (2 at 8.34 Å).", "All of one atom's couplings add up to: Pu +2.99 meV.", "In the model this order is stable against every small turn, so no spiral, canting or other order lies lower.", "In a classical Monte Carlo (UppASD) it orders at 6.4 K, against 12 K in mean field. In one direction its order has next to no stiffness, since its layers or chains are hardly coupled or since couplings cancel, and a lone layer or chain of such spins never quite orders. So the Monte Carlo's figure is only an estimate: the temperature at which the order spreads across the finite sample that was simulated, or across one of its layers. Whether and where the real crystal orders would depend on its anisotropy and on quantum fluctuations, which are left out. The Curie–Weiss temperature is +12 K for these classical spins.", "Magnons, by UppASD's linear spin-wave theory without anisotropy: their band is 2.3 meV wide, and the stiffness D of ħω = Dq² is 3.4 meV Å², the geometric mean of three principal values that run from 0.64 to 8.1. That is an exchange stiffness A of 0.03 pJ/m.", "The remaining notes are on the crystal's structure and ground state.", "The ground state's moments on plutonium are the spins alone, without the orbital moments that spin–orbit coupling brings. The real moments on plutonium, and their order, may be quite different, or they may vanish.", "The magnetic order is undecided, since the lowest states are too close to rank with confidence."]}, "run_times": {"this_property": ["r²SCAN+U single point, 11 runs (24 atoms, 12 k-points, spin-polarised): 28 s to 2.2 min each on 16 vCPUs, summing to 14 min.", "r²SCAN+U single point, 2 runs (12 atoms, 24 k-points, spin-polarised): 2.1 to 2.4 min each on 4 vCPUs (Intel Xeon).", "UppASD, classical Heisenberg Monte Carlo temperature scan with the model's ground state and spin waves (2 spins and 8 couplings per cell, supercells of some thousands of spins): 14 s on 16 vCPUs (AMD EPYC).", "Together these used 4.0 vCPU-hours."]}}